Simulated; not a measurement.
{"formula": "Ba6BiPo2I3", "space_group": "C2/m", "property": "relaxed structure and formation energy", "method": {"name": "r²SCAN+rVV10", "program": "dft", "known_error": "On compounds with a large volume per atom in our tests, it missed measured formation enthalpies by 0.06 eV per atom and volumes by 1.7% on average."}, "notes": ["A learned potential took the relaxation's first steps, and DFT finished it. No distortion of lower symmetry was looked for, except any that an order of spins or orbitals brings, so the crystal may be unstable against one.", "The values with spin–orbit coupling rest on a further run, with no atom moved. All the others leave it out. In our tests on four compounds of Pb, formation energies lay 0.12 eV per atom below measured enthalpies on average without the coupling, and 0.03 below with it.", "The hull is built from a list of measured and predicted phases of these elements, in the same method. Most of those were relaxed by a learned potential and then loosely by DFT, which in a few left the potential's cell as it was.", "Without spin–orbit coupling, which lowers free atoms of Tl, Pb, Bi and Po, the cohesive energy is too high.", "The density takes Po's mass number as 209.", "The states at the Fermi level are averaged over about 0.1 eV.", "A label such as Ba1 counts that element's sites, in the structure's order.", "Our list of phases has no other structure of this formula, so none was compared.", "Nearly all the compounds of Po from which the hull is built are copies of like elements' compounds, so a missing competing phase is likelier than usual.", "Polonium has no stable isotope, so this crystal is radioactive."], "values": {"formation_energy_eV_per_atom": -1.696, "energy_above_hull_meV_per_atom": 0, "cohesive_energy_eV_per_atom": 3.79, "band_gap_eV": 0.0, "states_at_fermi_level_per_eV_per_atom": 0.38, "unenhanced_sommerfeld_coefficient_mJ_per_K2_per_mol_of_atoms": 0.89, "density_g_per_cm3": 5.74, "volume_Å3_per_atom": 44.18, "magnetic_order": "none", "formation_energy_with_spin_orbit_eV_per_atom": -1.653, "band_gap_with_spin_orbit_eV": 0.0, "states_at_fermi_level_with_spin_orbit_per_eV_per_atom": 0.38, "dimensions_of_bonding": 3, "is_polar": false, "nearest_neighbours_Å": {"Ba–Bi": 3.43, "Ba–Po": 3.5, "Ba–I": 3.58}, "neighbours": {"Ba1": "1 Bi at 3.44 Å, 2 Po at 3.50 Å and 3 I (2 at 3.59 and 1 at 3.64 Å)", "Ba2": "1 Bi at 3.43 Å, 2 Po at 3.50 Å and 3 I (2 at 3.58 and 1 at 3.62 Å)", "Bi": "6 Ba (4 at 3.43 and 2 at 3.44 Å) [octahedron]", "Po": "6 Ba at 3.50 Å [octahedron, angles 85 to 93°]", "I1": "6 Ba (4 at 3.58 and 2 at 3.64 Å) [IBa₆ octahedron]", "I2": "6 Ba (2 at 3.58, 2 at 3.59 and 2 at 3.62 Å) [IBa₆ octahedron]"}, "lowest_mixture_of_other_formulas": [{"formula": "Ba3BiI2", "space_group": "Immm", "share_of_atoms": 0.5, "formation_energy_eV_per_atom": -1.604, "structure_is_from": "OQMD"}, {"formula": "Ba3Po2I", "space_group": "Immm", "share_of_atoms": 0.5, "formation_energy_eV_per_atom": -1.789, "structure_is_by_analogy": true}], "energy_above_that_mixture_meV_per_atom": 0}, "structure": {"cell": {"a": 8.738, "b": 15.127, "c": 8.534, "beta": 109.94}, "sites": [["Ba", "4i", 0.2476, 0, 0.7619], ["Ba", "8j", 0.2422, 0.1636, 0.2362], ["Bi", "2a", 0, 0, 0], ["Po", "4g", 0, 0.3337, 0], ["I", "2d", 0, 0.5, 0.5], ["I", "4h", 0, 0.169, 0.5]], "relaxed_in": "r²SCAN+rVV10", "before_relaxation": {"source": "a guess, made by putting other elements into another crystal's structure, with its cell estimated from like compounds, by learned potentials and a fit to DFT's volumes", "space_group": "C2/m", "cell": {"a": 8.787, "b": 15.213, "c": 8.734, "beta": 109.56}, "sites": [["Ba", "4i", 0.2473, 0, 0.7667], ["Ba", "8j", 0.2396, 0.1623, 0.2326], ["Bi", "2a", 0, 0, 0], ["Po", "4g", 0, 0.3334, 0], ["I", "2d", 0, 0.5, 0.5], ["I", "4h", 0, 0.1694, 0.5]]}}, "notes_on_the_results": {"notes": ["Through its 3 I, each Ba shares edges with 3 Ba, and corners with 9 Ba (Ba–I–Ba 87 to 180°). That count leaves out Bi and Po.", "The formation energy is relative to bcc Ba, rhombohedral Bi, simple cubic Po and solid I₂.", "The relaxed crystal is itself among the listed phases, one built by analogy with a form of Ba₆BiTe₂I₃.", "No moments survive from a start with parallel spins."]}, "run_times": {"relaxation_and_ground_state": ["The learned potential PET-MAD, first guess at the structure, which DFT may not use (12 atoms): 9 s on 4 vCPUs (AMD EPYC).", "r²SCAN+rVV10 single point, 3 runs (12 atoms): from 24 s (4×4×4 k-mesh, light settings) to 52 s (4×4×4 k-mesh, spin-polarised, light settings) on 16 vCPUs (Intel Xeon), summing to 2.0 min.", "r²SCAN+rVV10 relaxation, 2 runs (12 atoms): 3.6 min (80 k-points, 12 steps) and 5.5 min (192 k-points, 3 steps) on 16 vCPUs (Intel Xeon).", "r²SCAN+rVV10 single point with band energies (12 atoms, 100 k-points, bands at 146 k-points): 1.7 min on 16 vCPUs (Intel Xeon).", "r²SCAN+rVV10 single point with density of states (12 atoms, 36 k-points, 288-point k-mesh for the density of states): 63 s on 16 vCPUs (Intel Xeon).", "r²SCAN+rVV10+SOC single point with density of states (12 atoms, 36 k-points, 288-point k-mesh for the density of states): 14 min on 16 vCPUs (Intel Xeon).", "Together these used 7.5 vCPU-hours."]}}